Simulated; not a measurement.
{"formula": "Rb2YScTe4", "space_group": "P2/m", "property": "point defect", "of": {"defect": "Rb vacancy", "site": ["Rb", "1a", 0, 0, 0]}, "method": {"name": "DD-RSH-CAM supercell at one k-point, with the atoms held where r²SCAN+rVV10 left them after a search in PBEsol, and corrected for its size", "program": "VASP 6.6.1, with our DFT code for the band gap and the permittivities, and pydefect 0.10.1 for the correction"}, "notes": ["The remaining notes are on the crystal's structure and ground state.", "The gap in r²SCAN+rVV10 is typically 20 to 30% too narrow, by our tests.", "With spin–orbit coupling a gap in r²SCAN+rVV10 is usually too narrow, so it needn't be nearer the real one than the gap without."], "caution": "Some of these results are doubtful; see the notes after them.", "values": {"host_band_gap_eV": 2.18, "stable_charges": [0, -1], "further_charges_may_be_stable": true, "transition_levels": [{"charges": "0/-1", "above_valence_band_eV": 0.14, "below_conduction_band_eV": 2.04}]}, "structure": {"cell": {"a": 7.622, "b": 4.396, "c": 8.789, "beta": 106.77}, "sites": [["Rb", "1a", 0, 0, 0], ["Rb", "1e", 0.5, 0.5, 0], ["Y", "1f", 0, 0.5, 0.5], ["Sc", "1g", 0.5, 0, 0.5], ["Te", "2m", 0.2433, 0, 0.6993], ["Te", "2n", 0.2786, 0.5, 0.306]], "relaxed_in": "r²SCAN+rVV10", "starting_structure": "a calculated one from the Alexandria database"}, "ground_state": {"method": "r²SCAN+rVV10", "program": "our DFT code", "energy_above_hull_meV_per_atom": 8, "magnetic_order": "none"}, "notes_on_the_results": {"notes": ["Charges from +1 to −1 were calculated, in a supercell of 48 atoms whose images lie 9.8 Å apart. There, at one mean-value k-point, away from Γ, VASP relaxed six defect structures with PBEsol, and then, with r²SCAN+rVV10, the best at each charge that the defect held. A relaxation stops, often at its first step in the second functional, once it is predicted to gain under 4 meV more in the first or 8 meV in the second, and that gain is counted. One that runs out of steps may have up to 50 meV left. The size correction (after Kumagai and Oba) uses a static permittivity of 7.7 to 15.2 by axis. Of two sites it is on the one that is lowest at a charge of −1, by 0.02 eV in PBEsol. Its other charges were started only there, and on another site its levels may differ.", "VASP then ran DD-RSH-CAM on two of the defect's structures and on the perfect cell, with the atoms held. Those are the states that were stable in r²SCAN or might become so, and the hybrid hasn't tested any other charge. The valence-band top is the perfect cell's highest level, moved by r²SCAN's step from its k-point to the true top, and the gap of 2.2 eV is DD-RSH-CAM's by our DFT code. These values leave out spin–orbit coupling, which narrows the ground state's gap by 0.29 eV. DD-RSH-CAM's share of exact exchange falls from 100% at short range to 16% at long range, which is the inverse of the crystal's electronic permittivity, and is half way between at 0.4 Å.", "As the Fermi level rises through the gap, the defect's charge goes from 0 to −1. (0/−1) lies 0.14 eV above the valence-band top and 2.04 eV below the conduction-band bottom. No positive state was found to be stable in the gap (but no starting structure put a second hole into the first one's distortion).", "Counting from the valence-band top, the study from r²SCAN+rVV10's energies, in HSE06's gap of 1.8 eV, has (0/−1) at 0.10 eV. That puts (0/−1) 1.66 eV below HSE06's conduction-band bottom. That study's energy at a charge of 0 isn't plain r²SCAN's, whose self-interaction tends to spread a carrier. The trapped hole's energy is taken from its orbital, as calculated in the same structure without that carrier.", "At a charge of −1, its 6 nearest Te (at first 3.64 Å away) move by under 0.05 Å on average, and its 6 nearest Rb (at first 4.40 Å away) move about 0.15 Å inwards. At a charge of 0, with one unpaired electron and 76% of the atoms' spin on two Te, its 6 nearest Te (at first 3.64 Å away) move by up to 0.3 Å outwards, and its 6 nearest Rb (at first 4.40 Å away) move about 0.15 Å inwards."], "on_the_method": {"known_error": "This sort of defect wasn't checked systematically, but donors' levels deeper than 0.1 eV were 0.4 eV from measured ones on average, and anion vacancies' 0.2 eV."}}, "run_times": {"this_property": ["Our DFT code, r²SCAN DFPT permittivity and Born charges with their ground state (8 atoms, 80 k-points, further k-points of its own for the field's response): 51 s on 16 vCPUs (Intel Xeon).", "Our DFT code, RPA@r²SCAN dielectric matrix at one q-point with its ground state (8 atoms, 2 k-points, 1,176 empty bands, 150 eV screening cutoff): 33 s on 16 vCPUs (Intel Xeon).", "Our DFT code, DD-RSH-CAM single point (8 atoms, 48 k-points): 1.9 min on 16 vCPUs (Intel Xeon).", "Our DFT code, DD-RSH-CAM's screened stand-in single point with band energies (8 atoms, 48 k-points, bands at 2 k-points): 61 s on 16 vCPUs (AMD EPYC).", "Our DFT code, r²SCAN single point, 2 runs (8 atoms): 12 s (36 k-points) and 16 s (140 k-points) on 4 vCPUs (Intel Xeon).", "Our DFT code, r²SCAN single point with band energies (8 atoms, 36 k-points, bands at 96 k-points): 5 s on 16 vCPUs (AMD EPYC).", "Our DFT code, r²SCAN single point with band energies, 2 runs (8 atoms): 12 s (36 k-points, bands at 21 k-points) and 15 s (72 k-points, bands at 4 k-points) on 4 vCPUs (Intel Xeon).", "Our DFT code, HSE06 single point with band energies (8 atoms, 48 k-points, bands at 2 k-points): 2.4 min on 16 vCPUs (Intel Xeon).", "Our DFT code, r²SCAN DFPT Γ-point phonons, permittivity and Born charges with their ground state (8 atoms, 80 k-points, further k-points of its own for the field's response): 43 s on 16 vCPUs (AMD EPYC).", "pydefect, finite-size charge corrections, 9 runs: 2 to 5 s each on 4 vCPUs (AMD EPYC), summing to 29 s.", "Its runs, timed or not, include those on the perfect crystal, and the semilocal search for the defect's structures."]}}